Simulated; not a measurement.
{"formula": "KGdSiS4", "space_group": "P2_1", "property": "Mössbauer parameters", "of": {"nucleus": "155Gd"}, "method": {"name": "r²SCAN+rVV10", "program": "dft", "known_error": "In our tests its isomer shifts missed 17 measured ones by 0.02 mm/s on average, of a range of 0.7."}, "notes": ["The parameters are for atoms at rest. Velocities are for the γ ray of 86.5 keV. The coupling is eQVzz, for the ground level's tabulated quadrupole moment Q of +1270 mb (Stone, IAEA, INDC(NDS)-0833, 2021).", "The isomer shift is against a source in SmPd₃, from the density at the nucleus by a straight line that is fitted to the measured shifts of 17 sites. Thirteen of those sites are in closely related silicides, and none is in an oxide. In our tests on three metals, Vzz was 0.4 to 1.6 times the measured one.", "Spin–orbit coupling is left out, which can move the gradients at and beside Gd. In our tests it moved some heavy elements' by next to nothing, and Bi's in Bi₂Se₃ by over half.", "The gradients are those of the magnetic state, whose order, uneven filling of the orbitals or slight distortion can give a site a gradient or an asymmetry that the structure's symmetry forbids.", "Where the asymmetry is near 1, the signs and Vzz's axis say little.", "The remaining notes are on the crystal's structure and ground state.", "The gap in r²SCAN+rVV10 is typically 20 to 30% too narrow, by our tests.", "r²SCAN+rVV10 can choose the wrong magnetic order, or give one to a crystal that really has none."], "caution": "The crystal's structure or ground state is in some doubt; see the notes after the results.", "values": {"sites": {"Gd": {"isomer_shift_mm_per_s": 0.56, "quadrupole_coupling_mm_per_s": -3.42, "Vzz_1e21_V_per_m2": -7.78, "asymmetry": 0.92, "Vzz_axis": "at 42° to its shortest bond (to S)"}}}, "structure": {"cell": {"a": 6.402, "b": 6.585, "c": 8.503, "beta": 107.82}, "sites": [["K", "2a", 0.2299, 0, 0.4348], ["Gd", "2a", 0.2703, 0.9824, 0.949], ["Si", "2a", 0.2821, 0.5166, 0.1803], ["S", "2a", 0.0864, 0.5159, 0.3377], ["S", "2a", 0.0847, 0.5641, 0.932], ["S", "2a", 0.48, 0.2513, 0.2099], ["S", "2a", 0.4791, 0.2516, 0.773]], "relaxed_in": "r²SCAN+rVV10", "starting_structure": "a calculated one from the Open Quantum Materials Database"}, "ground_state": {"method": "r²SCAN+rVV10", "program": "dft", "energy_above_hull_meV_per_atom": 0, "magnetic_order": "antiferromagnetic", "kind_of_order_is_decided_in_this_method": false}, "notes_on_the_results": {"notes": ["No hyperfine field is given, since in our tests at Eu and Gd its contact part was 3 to 8 times the whole measured field.", "The remaining notes are on the crystal's structure and ground state.", "The magnetic order is undecided, since the lowest states are too close to rank with confidence."]}, "run_times": {"this_property": ["r²SCAN+rVV10 single point with electric field gradients (14 atoms, 120 k-points, spin-polarised): 1.9 min on 16 vCPUs (Intel Xeon)."]}}